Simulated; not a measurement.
{"formula": "Mg6Co2In", "space_group": "Immm", "property": "relaxed structure and formation energy", "method": {"name": "r²SCAN", "program": "dft", "known_error": "On magnetic metals in our tests, it missed measured formation enthalpies by 0.08 eV per atom and volumes by 2% on average. Its competing phases and elements may have used any of our builds. Put on one zero, their energies agreed within 0.13 meV per atom in nine of ten, but about one magnetic run in fifty ended in another state."}, "notes": ["A learned potential took the relaxation's first steps, and DFT finished it. No distortion of lower symmetry was looked for, except any that an order of spins or orbitals brings, so the crystal may be unstable against one.", "The hull is built from a list of measured and predicted phases of these elements, in the same method. Most of those were relaxed by a learned potential and then loosely by DFT, which in a few left the potential's cell as it was.", "In our tests the cohesive energies of 22 transition metals missed by 0.4 eV per atom on average, and a compound carries its elements' errors in proportion.", "The states at the Fermi level are averaged over about 0.1 eV.", "A label such as Mg1 counts that element's sites, in the structure's order.", "The formation energy is relative to hcp Mg, ferromagnetic fcc Co (lower in r²SCAN than its usual form) and tetragonal In.", "Our list of phases has no other structure of this formula, so none was compared.", "r²SCAN puts the magnetic metals Cr, Fe and Co too low in energy beside many of their compounds, so one that has been made can seem unstable, most of all where that element is among its competing phases. In our tests, the formation energies of CoSb, Co₂P, Zr₂Co, HfCo₂, FeGe, FeSi and Cr₃Si lay about 0.1 to 0.2 eV per atom above measured ones, but those of Pt's alloys with Cr or Fe (CrPt₃, FePt, FePt₃ and Fe₃Pt) lay about as far below.", "r²SCAN can give a metal moments that are too large, or that the real one lacks, and can choose the wrong order."], "structure": {"cell": {"a": 8.2, "b": 9.048, "c": 9.295}, "sites": [["Mg", "8l", 0, 0.2013, 0.1757], ["Mg", "8m", 0.2873, 0, 0.2502], ["Mg", "8n", 0.3141, 0.2836, 0], ["Co", "4e", 0.139, 0, 0], ["Co", "4i", 0, 0, 0.3829], ["In", "2b", 0, 0.5, 0.5], ["In", "2d", 0.5, 0, 0.5]], "relaxed_in": "r²SCAN", "before_relaxation": {"source": "a calculated one from the Alexandria database", "space_group": "Immm", "cell": {"a": 8.15, "b": 9.056, "c": 9.437}, "sites": [["Mg", "8l", 0, 0.1962, 0.1739], ["Mg", "8m", 0.2855, 0, 0.2492], ["Mg", "8n", 0.3125, 0.2833, 0], ["Co", "4e", 0.1465, 0, 0], ["Co", "4i", 0, 0, 0.3841], ["In", "2b", 0, 0.5, 0.5], ["In", "2d", 0.5, 0, 0.5]]}}, "values": {"formation_energy_eV_per_atom": 0.046, "energy_above_hull_meV_per_atom": 96, "cohesive_energy_eV_per_atom": 2.41, "band_gap_eV": 0.0, "states_at_fermi_level_per_eV_per_atom": 0.39, "unenhanced_sommerfeld_coefficient_mJ_per_K2_per_mol_of_atoms": 0.92, "density_g_per_cm3": 3.65, "volume_Å3_per_atom": 19.16, "magnetic_order": "ferromagnetic", "kind_of_order_is_decided_in_this_method": true, "net_moment_μB_per_formula_unit": 2.48, "dimensions_of_bonding": 3, "is_polar": false, "nearest_neighbours_Å": {"Co–Co": 2.18, "Mg–Co": 2.62, "Mg–In": 2.9}, "neighbours": {"Mg1": "3 Co (1 at 2.65 and 2 at 2.70 Å), 9 Mg at 3.06 to 3.38 Å and 1 In at 3.16 Å", "Mg2": "2 Co at 2.62 and 2.66 Å, 2 In at 2.90 and 2.91 Å and 9 Mg at 3.06 to 3.49 Å", "Mg3": "3 Co (2 at 2.71 and 1 at 2.94 Å), 2 In at 2.98 and 3.24 Å and 9 Mg at 3.05 to 3.47 Å", "Co1": "1 Co at 2.28 Å, 8 Mg (2 at 2.62, 4 at 2.70 and 2 at 2.94 Å) and 1 In at 2.96 Å", "Co2": "1 Co at 2.18 Å and 8 Mg (2 at 2.65, 2 at 2.66 and 4 at 2.71 Å)", "In1": "8 Mg (4 at 2.91 and 4 at 2.98 Å) and 2 Co at 2.96 Å", "In2": "12 Mg (4 at 2.90, 4 at 3.16 and 4 at 3.24 Å) [icosahedron]"}, "lowest_mixture_of_other_formulas": [{"formula": "Mg3In", "space_group": "Pm-3m", "share_of_atoms": 0.444, "formation_energy_eV_per_atom": -0.111, "structure_is_from": "the Materials Project"}, {"formula": "Mg", "share_of_atoms": 0.333}, {"formula": "Co", "share_of_atoms": 0.222}], "energy_above_that_mixture_meV_per_atom": 96}, "run_times": {"relaxation_and_ground_state": ["The learned potential PET-OMat, first guess at the structure, which DFT may not use (18 atoms): 10 s on 4 vCPUs (AMD EPYC).", "r²SCAN single point, 2 runs (18 atoms): 21 s (3×3×3 k-mesh, spin-polarised) and 21 s (5×5×5 k-mesh, light settings) on 4 vCPUs (Intel Xeon).", "r²SCAN single point, 25 runs (spin-polarised): from 7 s (18 atoms, 5×5×5 k-mesh, light settings) to 75 s (36 atoms, 72 k-points, light settings) on 16 vCPUs, summing to 14 min.", "r²SCAN relaxation, 4 runs (18 atoms, spin-polarised): from 18 s (108 k-points, 5 steps) to 48 s (256 k-points, 4 steps) on 16 vCPUs, summing to 2.1 min.", "r²SCAN single point with band energies (18 atoms, 256 k-points, bands at 153 k-points, spin-polarised): 37 s on 16 vCPUs (AMD EPYC).", "Together these used 4.5 vCPU-hours."]}}